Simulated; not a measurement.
{"formula": "KMnCl4", "space_group": "C2/c", "property": "refractive index and optical absorption", "method": {"name": "r²SCAN+U+rVV10 by independent particles, moved to HSE06's gap, without excitons, local fields, phonons or spin–orbit coupling", "program": "dft", "known_error": "We have no test on magnets, and in our tests on 54 other crystals with direct gaps over 1.2 eV, it missed the refractive index measured below the gap by 3% on average."}, "notes": ["In a magnet one shift for all transitions is crude, and those within an ion's own shell, which colour many such crystals, are missing.", "The onsets share the error of HSE06's gap. In our tests on 44 magnetic insulators of 3d metals, HSE06 missed the measured gap, mostly an edge of absorption, by 0.7 eV on average, and was usually too wide.", "The remaining notes are on the crystal's structure and ground state.", "In our tests on five chlorides and bromides, the gap in r²SCAN with a U was up to 1.5 eV too narrow.", "r²SCAN+U+rVV10 can choose the wrong magnetic order, or give one to a crystal that really has none."], "caution": "The crystal's structure or ground state is in some doubt; see the notes after the results.", "values": {"refractive_index_at_long_wavelengths": 1.79, "electronic_permittivity": 3.22, "refractive_index_at_589_nm": 1.91, "refractive_index_at_589_nm_by_polarisation": {"at 37° from c": 1.69, "at 38° from a": 2.0, "along b": 2.03}, "birefringence_at_long_wavelengths": 0.237, "birefringence_at_589_nm": 0.338, "abbe_number": null, "onset_of_direct_absorption_at_1_per_μm_eV": 2.41, "onset_above_band_gap_eV": 0.04, "onset_of_direct_absorption_at_10_per_μm_eV": 3.03, "direct_absorption_at_589_nm_per_μm": 0, "efficiency_of_an_ideal_solar_cell_0.5_μm_thick_by_direct_absorption_percent": 12.5}, "structure": {"cell": {"a": 6.544, "b": 16.167, "c": 6.475, "beta": 89.34}, "sites": [["K", "4e", 0, 0.1766, 0.25], ["Mn", "4e", 0, 0.4424, 0.25], ["Cl", "8f", 0.2046, 0.4568, 0.597], ["Cl", "8f", 0.2271, 0.3424, 0.151]], "relaxed_in": "r²SCAN+U+rVV10 (U = 1.7 eV on Mn)", "starting_structure": "a calculated one from the Alexandria database"}, "ground_state": {"method": "r²SCAN+U+rVV10", "program": "dft", "energy_above_hull_meV_per_atom": 52, "magnetic_order": "antiferromagnetic"}, "notes_on_the_results": {"notes": ["Every transition is moved up by 1.10 eV, which makes the least direct gap 2.40 eV, as in HSE06. The band gap in HSE06 is 2.36 eV, and without phonons nothing is absorbed between the two.", "The transition across r²SCAN+U+rVV10's least direct gap is weak: its Kane energy 2|p|²/m is 0.02 eV, as a mean over polarisations. That is summed over the 2 transitions within about 0.03 eV of the lowest. No transition at that point up to 3.0 eV higher has a mean Kane energy of 1 eV.", "Some polarisation reaches 1 per μm at 2.40 eV, and each has done so by 2.63 eV. But they don't all reach it at once until 2.82 eV.", "Up to 9 eV, the mean ε₂, smoothed by 0.1 eV, has 5 peaks, of which the lowest in energy and the most prominent are 2.6 at 3.2 eV, 2.5 at 5.2 eV, 2.5 at 5.9 eV and 1.3 at 7.6 eV.", "The mean index rises by 0.1115 from 656 to 486 nm, for an Abbe number of 8.2, which doesn't count, since the crystal absorbs at or near those wavelengths.", "Sunlight (AM1.5G) offers 8.0 mA/cm² above the band gap of 2.36 eV, of which a film 500 nm thick on a mirror, with no reflection at its front, absorbs 6.6. With only the radiative loss of a perfect absorber with that gap, a film's efficiency would be 12.5%.", "The remaining notes are on the crystal's structure and ground state.", "The crystal's relaxation moved far from the starting structure."]}, "run_times": {"this_property": ["HSE06 single point with band energies (24 atoms, 12 k-points, bands at 8 k-points, spin-polarised): 73 s on 32 vCPUs (Intel Xeon).", "r²SCAN+U+rVV10 single point with independent-particle optics (24 atoms, 60 k-points, 30-point k-mesh for the optics, 245 bands, k·p interpolation between the k-points, spin-polarised): 86 s on 16 vCPUs (AMD EPYC).", "r²SCAN+U+rVV10 single point with independent-particle optics (24 atoms, 60 k-points, 1 k-point for the optics, 58 empty bands, spin-polarised): 3.0 min on 16 vCPUs (Intel Xeon).", "Together these used 1.8 vCPU-hours."]}}